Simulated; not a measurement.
{"formula": "Ni23B6", "space_group": "Fm-3m", "property": "magnetic ground state among collinear orders", "method": {"name": "r²SCAN", "program": "dft", "known_error": "On metals of V to Ni other than oxides and halides in our tests, it told rightly whether a magnet has a net moment or is an antiferromagnet in 82 of 96, made strong magnets' net moments 14% too large on average, and gave moments to 13 of 22 that have no magnetic order. Its competing phases and elements may have used any of our builds. Put on one zero, their energies agreed within 0.13 meV per atom in nine of ten, but about one magnetic run in fifty ended in another state."}, "notes": ["The moments are spins alone, and a site's is that within a sphere whose radius is about 0.4 of its atom's shortest bond.", "A label such as Ni1 counts that element's sites, in the structure's order.", "Plain r²SCAN's moments in the antiferromagnetic metals that we tested were about right where the measured ones are large, but 1 to 2 μB too high where those are about 2 μB or less. Plain r²SCAN also gives moments, small or large, to many metals that have no magnetic order."], "caution": "Some of these results are doubtful; see the notes after them.", "values": {"magnetic_order": "antiferromagnetic", "kind_of_order_is_decided_in_this_method": true, "net_moment_μB_per_formula_unit": 0.0, "site_moments_μB": {"Ni1": [0.6, -0.6], "Ni2": [1.03, -1.03], "Ni3": [0.21, -0.21, 0.15, -0.15], "Ni4": [0.29, -0.29, 0.05, -0.05]}, "list_of_orders_from_another_structure_or_filling": [{"order": "the ground state's order (spins opposed in 1/4 of the Ni1–Ni2 pairs at 4.47 Å and half of the Ni2–Ni2 pairs at 5.16 Å)", "energy_meV_per_magnetic_atom": -39}, {"order": "spins opposed in 3/4 of the Ni1–Ni2 pairs at 4.47 Å and half of the Ni2–Ni2 pairs at 5.16 Å", "energy_meV_per_magnetic_atom": -25}, {"order": "spins opposed in half of the Ni1–Ni2 pairs at 4.47 Å and 2/3 of the Ni2–Ni2 pairs at 5.16 Å", "energy_meV_per_magnetic_atom": -23}, {"order": "parallel spins", "energy_meV_per_magnetic_atom": 0}, {"order": "spins opposed in all of the Ni1–Ni2 pairs at 4.47 Å and none of the Ni2–Ni2 pairs at 5.16 Å", "energy_meV_per_magnetic_atom": 0.8}]}, "structure": {"cell": {"a": 10.337}, "sites": [["Ni", "4a", 0, 0, 0], ["Ni", "8c", 0.25, 0.25, 0.25], ["Ni", "32f", 0.3816, 0.3816, 0.3816], ["Ni", "48h", 0, 0.1692, 0.1692], ["B", "24e", 0.2736, 0, 0]], "relaxed_in": "r²SCAN", "starting_structure": "a calculated one from the Materials Project"}, "ground_state": {"method": "r²SCAN", "program": "dft", "energy_above_hull_meV_per_atom": 29}, "notes_on_the_results": {"notes": ["By their coarse meshes of k-points, the list's energies can be several meV off.", "The runs in the list of orders had another structure, spin state or filling of the orbitals than the ground state, so their energies don't measure the coupling of its spins.", "Spins are opposed in 1/4 of the Ni1–Ni2 pairs at 4.48 Å and in half of the Ni2–Ni2 pairs at 5.17 Å. The spins form (111) layers 1.5 to 3.0 Å apart, three up and three down.", "This is the lowest state found from eight collinear starts. The list's distances and energies, per magnetic atom, are from rougher runs with fewer k-points, on the structure to which parallel spins first relaxed. With the two compared states relaxed and with the full k-points, this state lies 17.7 meV per magnetic atom below parallel spins. The list leaves out further states, from −16.9 up. The atoms that count as magnetic here are 13% of the Ni.", "Parallel spins gain 24 meV per magnetic atom by a distortion that changes the crystal's symmetry, to which an opposed order led, and the comparison allows for that.", "In its magnetic order, a distortion shifts atoms by up to 0.03 Å, which is averaged out in the structure that is given."]}}